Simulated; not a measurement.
{"series": "Responses to fields and strains: Fluorite oxides, in a cell of 32 formula units, as a (111) film at +2% strain", "what_changes": "the host", "about": "These values are gathered from the members' own records, and the series may have further members that aren't given here. A pair of members is compared in the methods that have both. The methods disagree on it if two put it in opposite orders, each by more than any stated margin, and it's otherwise too close to tell if one is within that margin. Signs are counted likewise. A percentage is null where the mean size is within the margin. Agreement between methods doesn't show that they're right.", "quantities": [{"quantity": "the polar phase's static permittivity normal to the film", "methods_and_checks": ["DFT, for one domain at 0 K, from structures that the learned potential PET-MAD proposed. Each functional has its own relaxations. Against measurements, the static permittivity of stress-free cells in r²SCAN+rVV10 had errors of −31 to +145% (8 values) in HfO2 and its alloys and −11 to +27% (6 values) in ZrO2 and its alloys."], "members": [{"member": "Hf0.5Zr0.5O2", "r²SCAN+rVV10": 23.8, "r²SCAN": 24.7, "PBEsol": 25.2, "LDA": 23.6}, {"member": "HfO2", "r²SCAN+rVV10": 21.5, "r²SCAN": 22.3, "PBEsol": 22.9, "LDA": 21.6}, {"member": "ZrO2", "r²SCAN+rVV10": 26.5, "r²SCAN": 27.6, "PBEsol": 27.9, "LDA": 25.9}], "agreement": {"margin": 0.3, "all methods": {"on_each_member's_sign": {"agree": 3, "disagree": 0}, "on_each_pair's_order": {"agree": 3, "disagree": 0}}, "r²SCAN against r²SCAN+rVV10": {"on_each_member's_sign": {"agree": 3, "disagree": 0}, "on_each_pair's_order": {"agree": 3, "disagree": 0}, "mean_difference": 0.933, "mean_absolute_difference_as_percent_of_the_mean_size": 3.9, "mean_absolute_difference_in_changes_between_members_as_percent_of_their_mean_size": 6.0}, "PBEsol against r²SCAN+rVV10": {"on_each_member's_sign": {"agree": 3, "disagree": 0}, "on_each_pair's_order": {"agree": 3, "disagree": 0}, "mean_difference": 1.4, "mean_absolute_difference_as_percent_of_the_mean_size": 5.8, "mean_absolute_difference_in_changes_between_members_as_percent_of_their_mean_size": 0.0}, "LDA against r²SCAN+rVV10": {"on_each_member's_sign": {"agree": 3, "disagree": 0}, "on_each_pair's_order": {"agree": 3, "disagree": 0}, "mean_difference": -0.233, "mean_absolute_difference_as_percent_of_the_mean_size": 1.3, "mean_absolute_difference_in_changes_between_members_as_percent_of_their_mean_size": 14.0}}}, {"quantity": "the polar phase's e33, in C/m²", "methods_and_checks": ["DFT, for one domain at 0 K, from structures that the learned potential PET-MAD proposed. Each functional has its own relaxations. Signs are for an axis along the polarisation, as counted from the fluorite structure. This quantity wasn't checked against measurements in HfO2 or ZrO2."], "members": [{"member": "Hf0.5Zr0.5O2", "r²SCAN+rVV10": -1.49, "r²SCAN": -1.49, "PBEsol": -1.42, "LDA": -1.47}, {"member": "HfO2", "r²SCAN+rVV10": -1.41, "r²SCAN": -1.45, "PBEsol": -1.36, "LDA": -1.36}, {"member": "ZrO2", "r²SCAN+rVV10": -1.62, "r²SCAN": -1.57, "PBEsol": -1.53, "LDA": -1.61}], "agreement": {"margin": 0.015, "all methods": {"on_each_member's_sign": {"agree": 3, "disagree": 0}, "on_each_pair's_order": {"agree": 3, "disagree": 0}}, "r²SCAN against r²SCAN+rVV10": {"on_each_member's_sign": {"agree": 3, "disagree": 0}, "on_each_pair's_order": {"agree": 3, "disagree": 0}, "mean_difference": 0.00333, "mean_absolute_difference_as_percent_of_the_mean_size": 2.0, "mean_absolute_difference_in_changes_between_members_as_percent_of_their_mean_size": 42.9}, "PBEsol against r²SCAN+rVV10": {"on_each_member's_sign": {"agree": 3, "disagree": 0}, "on_each_pair's_order": {"agree": 3, "disagree": 0}, "mean_difference": 0.07, "mean_absolute_difference_as_percent_of_the_mean_size": 4.6, "mean_absolute_difference_in_changes_between_members_as_percent_of_their_mean_size": 19.0}, "LDA against r²SCAN+rVV10": {"on_each_member's_sign": {"agree": 3, "disagree": 0}, "on_each_pair's_order": {"agree": 3, "disagree": 0}, "mean_difference": 0.0267, "mean_absolute_difference_as_percent_of_the_mean_size": 1.8, "mean_absolute_difference_in_changes_between_members_as_percent_of_their_mean_size": 19.0}}}, {"quantity": "the polar phase's d33 with its plane clamped, in pm/V", "methods_and_checks": ["DFT, for one domain at 0 K, from structures that the learned potential PET-MAD proposed. Each functional has its own relaxations. Signs are for an axis along the polarisation, as counted from the fluorite structure. This quantity wasn't checked against measurements in HfO2 or ZrO2."], "members": [{"member": "Hf0.5Zr0.5O2", "r²SCAN+rVV10": -1.32, "r²SCAN": -1.55, "PBEsol": -1.1, "LDA": -0.76}, {"member": "HfO2", "r²SCAN+rVV10": -1.06, "r²SCAN": -1.33, "PBEsol": -0.92, "LDA": -0.6}, {"member": "ZrO2", "r²SCAN+rVV10": -1.13, "r²SCAN": -1.21, "PBEsol": -0.85, "LDA": -0.52}], "agreement": {"margin": 0.05, "all methods": {"on_each_member's_sign": {"agree": 3, "disagree": 0}, "on_each_pair's_order": {"agree": 2, "disagree": 1}}, "r²SCAN against r²SCAN+rVV10": {"on_each_member's_sign": {"agree": 3, "disagree": 0}, "on_each_pair's_order": {"agree": 2, "disagree": 1}, "mean_difference": -0.193, "mean_absolute_difference_as_percent_of_the_mean_size": 16.5, "mean_absolute_difference_in_changes_between_members_as_percent_of_their_mean_size": 73.1}, "PBEsol against r²SCAN+rVV10": {"on_each_member's_sign": {"agree": 3, "disagree": 0}, "on_each_pair's_order": {"agree": 2, "disagree": 1}, "mean_difference": 0.213, "mean_absolute_difference_as_percent_of_the_mean_size": 18.2, "mean_absolute_difference_in_changes_between_members_as_percent_of_their_mean_size": 53.8}, "LDA against r²SCAN+rVV10": {"on_each_member's_sign": {"agree": 3, "disagree": 0}, "on_each_pair's_order": {"agree": 2, "disagree": 1}, "mean_difference": 0.543, "mean_absolute_difference_as_percent_of_the_mean_size": 46.4, "mean_absolute_difference_in_changes_between_members_as_percent_of_their_mean_size": 57.7}}}, {"quantity": "the monoclinic phase's static permittivity normal to the film, with its long axis (when stress-free) at about 55° to the film's normal, its twofold axis at about 55° to the film's normal and the normal within its obtuse angle", "methods_and_checks": ["DFT, for one domain at 0 K, from structures that the learned potential PET-MAD proposed. Each functional has its own relaxations. Against measurements, the static permittivity of stress-free cells in r²SCAN+rVV10 had errors of −31 to +145% (8 values) in HfO2 and its alloys and −11 to +27% (6 values) in ZrO2 and its alloys."], "members": [{"member": "Hf0.5Zr0.5O2", "r²SCAN+rVV10": 20.5, "r²SCAN": 20.9, "PBEsol": 21.3, "LDA": 20.2}, {"member": "HfO2", "r²SCAN+rVV10": 19.2, "r²SCAN": 19.6, "PBEsol": 20.1, "LDA": 19.2}, {"member": "ZrO2", "r²SCAN+rVV10": 22.0, "r²SCAN": 22.4, "PBEsol": 22.8, "LDA": 21.4}], "agreement": {"margin": 0.2, "all methods": {"on_each_member's_sign": {"agree": 3, "disagree": 0}, "on_each_pair's_order": {"agree": 3, "disagree": 0}}, "r²SCAN against r²SCAN+rVV10": {"on_each_member's_sign": {"agree": 3, "disagree": 0}, "on_each_pair's_order": {"agree": 3, "disagree": 0}, "mean_difference": 0.4, "mean_absolute_difference_as_percent_of_the_mean_size": 1.9, "mean_absolute_difference_in_changes_between_members_as_percent_of_their_mean_size": 0.0}, "PBEsol against r²SCAN+rVV10": {"on_each_member's_sign": {"agree": 3, "disagree": 0}, "on_each_pair's_order": {"agree": 3, "disagree": 0}, "mean_difference": 0.833, "mean_absolute_difference_as_percent_of_the_mean_size": 4.1, "mean_absolute_difference_in_changes_between_members_as_percent_of_their_mean_size": 3.6}, "LDA against r²SCAN+rVV10": {"on_each_member's_sign": {"agree": 3, "disagree": 0}, "on_each_pair's_order": {"agree": 3, "disagree": 0}, "mean_difference": -0.3, "mean_absolute_difference_as_percent_of_the_mean_size": 1.5, "mean_absolute_difference_in_changes_between_members_as_percent_of_their_mean_size": 21.4}}}]}